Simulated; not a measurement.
{"formula": "CsHSO4", "space_group": "P2_1/c", "property": "spin–orbit splittings at the band edges", "method": {"name": "r²SCAN with spin–orbit coupling", "program": "dft", "known_error": "In our tests on 11 semiconductors with no atom heavier than tellurium, r²SCAN's split-off energies were typically 5% under the measured ones (in Carrier and Wei, arXiv:cond-mat/0403409), while its gaps are usually too narrow, and its spin splittings have had only one test against measurement (Sakano et al., arXiv:1205.3005)."}, "notes": ["The bands, and so the gap, were made self-consistent with spin–orbit coupling, with no atom moved.", "The crystal has an inversion, which with time reversal keeps every level twofold, so no band's spins are split.", "Coordinates of k are in the reciprocal axes of the conventional cell.", "The remaining notes are on the crystal's structure and ground state.", "The gap in r²SCAN is typically 20 to 30% too narrow, by our tests."], "structure": {"cell": {"a": 7.634, "b": 8.083, "c": 7.823, "beta": 105.03}, "sites": [["Cs", "4e", 0.2147, 0.1255, 0.1867], ["H", "4e", 0.3562, 0.6486, 0.9892], ["S", "4e", 0.2486, 0.638, 0.2184], ["O", "4e", 0.098, 0.7406, 0.1237], ["O", "4e", 0.1956, 0.0055, 0.8041], ["O", "4e", 0.3408, 0.5616, 0.0767], ["O", "4e", 0.3922, 0.7368, 0.3374]], "relaxed_in": "r²SCAN", "starting_structure": "a calculated one from the Materials Project"}, "values": {"r²SCAN_gap_without_the_coupling_eV": 6.24, "r²SCAN_gap_with_the_coupling_eV": 6.24, "valence_top_at": "zone-boundary point k = (0.5, 0.5, −0.5)", "conduction_bottom_at": "Γ", "valence_spin_splitting_meV": 0, "valence_spin_splitting_coefficient_α_eV_Å": 0, "conduction_spin_splitting_meV": 0, "conduction_spin_splitting_coefficient_α_eV_Å": 0}, "ground_state": {"method": "r²SCAN", "program": "dft", "energy_above_hull_meV_per_atom": 0, "magnetic_order": "none"}, "notes_on_the_results": {"notes": ["Without the coupling, neither edge is a threefold level that lies clear of the other bands, so no split-off energy is given."]}, "run_times": {"this_property": ["r²SCAN+SOC single point with band energies (28 atoms, 3×3×3 k-mesh, with a search for the band edges over many further k-points): 23 s on 16 vCPUs (AMD EPYC)."]}}